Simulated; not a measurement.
{"formula": "LiPb2BiSe4", "space_group": "P2/m", "property": "electric field gradients and quadrupole couplings", "method": {"name": "r²SCAN+rVV10", "program": "dft", "known_error": "In our tests on 74 crystals, 83 quadrupole couplings of various elements lay typically 10% from the measured ones, and within 25% four times in five, though small ones can be far off."}, "notes": ["The gradients are for atoms at rest. Vzz is the tensor's principal value of largest size. A coupling is the size of eQVzz/h, for the isotope's tabulated quadrupole moment Q (Stone, IAEA, INDC(NDS)-0833, 2021, and for Bi arXiv:2503.19488). A site's number counts its element's sites in the structure's order. The gradients are calculated with harder PAW data than usual, which can change the gradients at elements other than Bi by about a tenth.", "Spin–orbit coupling is left out, which can move the gradients at and beside Pb and Bi. In our tests it moved some heavy elements' by next to nothing, and Bi's in Bi₂Se₃ by over half.", "The remaining notes are on the crystal's structure and ground state.", "Without spin–orbit coupling, the gap in r²SCAN+rVV10 of a compound of Pb, Bi or Po can be far wider than the real one, as it is in PbTe and Bi₂Te₃.", "With spin–orbit coupling a gap in r²SCAN+rVV10 is usually too narrow, so it needn't be nearer the real one than the gap without."], "structure": {"cell": {"a": 7.24, "b": 4.232, "c": 7.29, "beta": 108.73}, "sites": [["Li", "1a", 0, 0, 0], ["Pb", "1f", 0, 0.5, 0.5], ["Pb", "1g", 0.5, 0, 0.5], ["Bi", "1e", 0.5, 0.5, 0], ["Se", "2m", 0.2457, 0, 0.7699], ["Se", "2n", 0.2402, 0.5, 0.2331]], "relaxed_in": "r²SCAN+rVV10", "starting_structure": "a calculated one from the Alexandria database"}, "values": {"sites": {"Li": {"Vzz_1e21_V_per_m2": 0.009, "asymmetry": 0.06, "isotope": "7Li", "quadrupole_coupling_size_MHz": 0.0086, "highest_NQR_line_MHz": 0.0043}, "Pb1": {"Vzz_1e21_V_per_m2": -10.9, "asymmetry": 0.15}, "Pb2": {"Vzz_1e21_V_per_m2": 9.72, "asymmetry": 0.05}, "Bi": {"Vzz_1e21_V_per_m2": -16.1, "asymmetry": 0.05, "Vzz_axis": "towards a neighbouring Se", "isotope": "209Bi", "quadrupole_coupling_size_MHz": 165, "highest_NQR_line_MHz": 27.4}, "Se1": {"Vzz_1e21_V_per_m2": -14.4, "asymmetry": 0.07}, "Se2": {"Vzz_1e21_V_per_m2": 14.7, "asymmetry": 0.24}}}, "ground_state": {"method": "r²SCAN+rVV10", "program": "dft", "energy_above_hull_meV_per_atom": 29, "magnetic_order": "none"}, "notes_on_the_results": {"notes": ["By Löwdin's projections, Bi's p orbital along the axis of Vzz holds 0.80 electrons, and the two across it 0.75 each on average. These counts move charge from anions to cations, so they compare only between sites with like neighbours, and to about 0.03 electron. In our tests an imbalance of under 0.2 electron followed the gradient poorly."]}, "run_times": {"this_property": ["r²SCAN+rVV10 single point with electric field gradients (8 atoms, 200 k-points, 800 eV cutoff): 58 s on 4 vCPUs (Intel Xeon).", "r²SCAN+rVV10 single point (8 atoms, 200 k-points): 39 s on 4 vCPUs (Intel Xeon).", "Together these used 6.5 vCPU-minutes."]}}